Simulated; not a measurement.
{"formula": "MnH2CPO6", "space_group": "C2/m", "property": "electric field gradients and quadrupole couplings", "method": {"name": "r²SCAN+U (U = 1.7 eV on Mn)", "program": "dft", "known_error": "In our tests on 74 crystals, none a known magnet or with a U, 83 quadrupole couplings lay typically 10% from the measured ones, but small ones can be far off, and in four salts with nearly degenerate d orbitals Fe's Mössbauer splittings were mostly 1.6 to 3 times too large."}, "notes": ["The gradients are for atoms at rest. Vzz is the tensor's principal value of largest size. A coupling is the size of eQVzz/h, for the isotope's tabulated quadrupole moment Q (Stone, IAEA, INDC(NDS)-0833, 2021). A site's number counts its element's sites in the structure's order.", "The gradients are those of the magnetic state, whose order, uneven filling of the orbitals or slight distortion can give a site a gradient or an asymmetry that the structure's symmetry forbids. Where it makes a site's atoms differ, the largest is given. An NQR line leaves out the hyperfine field of that order, which would split it.", "Our tests had no ²H. Where water or a CH₃, NH₃ or NH₄ group turns, a measured coupling is an average, and can be far smaller.", "The remaining notes are on the crystal's structure and ground state.", "In our tests on oxides of divalent Mn or Ni, the gap in r²SCAN with a U was mostly too narrow, by up to 1.8 eV.", "r²SCAN+U can choose the wrong magnetic order, or give one to a crystal that really has none."], "structure": {"cell": {"a": 5.999, "b": 15.053, "c": 5.517, "beta": 111.87}, "sites": [["Mn", "4g", 0, 0.1922, 0], ["H", "8j", 0.2213, 0.4049, 0.3228], ["C", "4i", 0.103, 0, 0.9478], ["P", "4h", 0, 0.329, 0.5], ["O", "8j", 0.1114, 0.2758, 0.7503], ["O", "8j", 0.1787, 0.0744, 0.9106], ["O", "8j", 0.2084, 0.39, 0.4926]], "relaxed_in": "r²SCAN+U (U = 1.7 eV on Mn)", "starting_structure": "a measured one from the Crystallography Open Database"}, "values": {"sites": {"Mn": {"Vzz_1e21_V_per_m2": 3.35, "asymmetry": 0.22, "Vzz_axis": "at 67° to its shortest bond (to O)", "isotope": "55Mn", "quadrupole_coupling_size_MHz": 26.8, "highest_NQR_line_MHz": 7.95}, "H": {"Vzz_1e21_V_per_m2": 2.95, "asymmetry": 0.1, "isotope": "2H", "quadrupole_coupling_size_MHz": 0.204, "highest_NQR_line_MHz": 0.158}, "C": {"Vzz_1e21_V_per_m2": 3.73, "asymmetry": 0.33}, "P": {"Vzz_1e21_V_per_m2": -2.58, "asymmetry": 0.49}, "O1": {"Vzz_1e21_V_per_m2": 8.92, "asymmetry": 0.33, "isotope": "17O", "quadrupole_coupling_size_MHz": 5.52, "highest_NQR_line_MHz": 1.62}, "O2": {"Vzz_1e21_V_per_m2": -11.0, "asymmetry": 0.73, "isotope": "17O", "quadrupole_coupling_size_MHz": 6.81, "highest_NQR_line_MHz": 1.88}, "O3": {"Vzz_1e21_V_per_m2": 12.5, "asymmetry": 0.7, "isotope": "17O", "quadrupole_coupling_size_MHz": 7.73, "highest_NQR_line_MHz": 2.15}}}, "ground_state": {"method": "r²SCAN+U", "program": "dft", "energy_above_hull_meV_per_atom": 25, "magnetic_order": "antiferromagnetic"}, "notes_on_the_results": {"notes": ["By Löwdin's projections, Mn's d orbitals hold 5.19 electrons, and dxy + dx²−y² − (dxz + dyz)/2 − dz² is +0.02, with z along the axis of Vzz. These counts move charge from anions to cations, so they compare only between sites with like neighbours, and to about 0.03 electron. A positive imbalance makes Vzz more positive, but uneven p orbitals, which aren't counted, often outweigh it."]}, "run_times": {"this_property": ["r²SCAN+U single point with electric field gradients (44 atoms, 96 k-points, spin-polarised): 52 s on 16 vCPUs (AMD EPYC).", "r²SCAN+U single point (44 atoms, 96 k-points, spin-polarised): 77 s on 16 vCPUs (AMD EPYC).", "Together these used 34 vCPU-minutes."]}}